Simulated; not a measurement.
{"formula": "Li2MgRhO4", "space_group": "P2/m", "property": "plasma frequency and Fermi velocity", "method": {"name": "r²SCAN", "program": "The DFT code and BoltzTraP2 26.3.1", "known_error": "In our tests on 28 metals, its plasma frequencies missed the measured ones by 13% in the median and were mostly too high, most of all in the magnets Fe and FeSn, at 1.7 and 2.6 times the measured."}, "notes": ["BoltzTraP2 interpolated the bands from 2006 irreducible k-points. The sums over the Fermi surface are at 300 K, without spin–orbit coupling. The plasma frequency is Drude's, unscreened. All electrons are taken to have one mean free path λ, which isn't calculated. Correlations that make electrons heavier are left out.", "These are the figures of the magnetic order that is given, and can change much with that order.", "The remaining notes are on the crystal's structure and ground state.", "Without a U, r²SCAN can turn an insulating oxide or halide with moments into a metal.", "r²SCAN can give a metal moments that are too large, or that the real one lacks, and can choose the wrong order."], "caution": "The crystal's structure or ground state is in some doubt; see the notes after the results.", "values": {"plasma_frequency_eV": 1.36, "rms_fermi_velocity_1e5_m_per_s": 1.24, "resistivity_times_mean_free_path_1e-16_ohm_m2": 35.2, "lowest_plasma_frequency_eV": 0.63, "highest_plasma_frequency_eV": 1.64, "resistivity_times_mean_free_path_along_best_axis_1e-16_ohm_m2": 23.1, "resistivity_times_mean_free_path_along_worst_axis_1e-16_ohm_m2": 137, "spin_polarisation_of_current_percent": -100}, "structure": {"cell": {"a": 5.074, "b": 2.99, "c": 5.068, "beta": 108.9}, "sites": [["Li", "1a", 0, 0, 0], ["Li", "1e", 0.5, 0.5, 0], ["Mg", "1f", 0, 0.5, 0.5], ["Rh", "1g", 0.5, 0, 0.5], ["O", "2m", 0.2494, 0, 0.7317], ["O", "2n", 0.2674, 0.5, 0.2687]], "relaxed_in": "r²SCAN", "starting_structure": "a calculated one from the Alexandria database"}, "ground_state": {"method": "r²SCAN", "program": "dft", "energy_above_hull_meV_per_atom": 20, "magnetic_order": "ferromagnetic", "kind_of_order_is_decided_in_this_method": false}, "notes_on_the_results": {"notes": ["The plasma frequency is 1.64 eV along b, 1.56 at 18° from a and 0.63 at 18° from the normal to the ab plane, with a root mean square of 1.36.", "The resistivity times λ is 23.1 × 10⁻¹⁶ Ω m² along b, 28.9 at 18° from a and 137 at 18° from the normal to the ab plane, with a harmonic mean of 35.2.", "The mean plasma frequency is 0.04 eV for the majority spin and 1.36 eV for the minority spin, which add in squares. In these sums the two spins have 0.00 and 0.42 states per eV and atom. With one relaxation time, the current's spin polarisation is 100%, in favour of the minority spin.", "The remaining notes are on the crystal's structure and ground state.", "The magnetic order is undecided, since the lowest states are too close to rank with confidence.", "The ground state leaves out spin–orbit coupling, which is strong on Rh, and can change or remove the moments, and with them the order and any gap."]}, "run_times": {"this_property": ["r²SCAN single point with band energies, 6 runs (8 atoms, 1,440 k-points, spin-polarised): from 17 s (bands at 732 k-points) to 28 s (bands at 275 k-points) on 16 vCPUs (Intel Xeon), summing to 2.4 min.", "BoltzTraP2, band interpolation and Boltzmann transport, 3 runs (8 atoms, 4 bands): from 4 s (275 irreducible k-points) to 16 s (2,006 irreducible k-points) on 4 vCPUs (AMD EPYC), summing to 24 s.", "Together these used 40 vCPU-minutes."]}}